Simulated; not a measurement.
{"formula": "Y5Pb3", "space_group": "P6_3/mcm", "property": "relaxed structure and ground state", "method": {"name": "revPBE+D3", "program": "dft", "in_general": "The crystal is relaxed with density functional theory in a plane-wave PAW code, using revPBE+D3, with spin. That is revPBE, a GGA functional, with the D3(BJ) correction for dispersion forces. DFT starts from a learned potential's guess (PET-MAD or PET-OMat) where that lies near the starting structure, and from the starting structure too where the guess goes far. A few collinear magnetic orders are tried wherever a moment survives, and the relaxation keeps the starting symmetry unless such an order lowers it. All this is at 0 K, for perfectly ordered crystals, without zero-point energy, spin–orbit coupling or a Hubbard U."}, "values": {"volume_Å3_per_atom": 28.29, "density_g_per_cm3": 7.82, "formation_energy_eV_per_atom": -0.638, "band_gap_eV": 0.0, "magnetic_order": "none"}, "structure": {"cell": {"a": 8.954, "c": 6.518}, "sites": [["Y", "4d", "1/3", "2/3", 0], ["Y", "6g", 0.2366, 0, 0.25], ["Pb", "6g", 0.605, 0, 0.25]], "relaxed_in": "revPBE+D3", "starting_structure": "a calculated one from the Materials Project", "before_relaxation": {"space_group": "P6_3/mcm", "cell": {"a": 9.034, "c": 6.658}, "sites": [["Y", "4d", "1/3", "2/3", 0], ["Y", "6g", 0.2389, 0, 0.25], ["Pb", "6g", 0.6065, 0, 0.25]]}}, "notes_on_the_results": {"notes": ["Relaxed Y₅Pb₃: space group P6_3/mcm, 16 atoms in the primitive cell, 28.29 Å³ per atom, 7.82 g/cm³", "Neighbours: Y1 has 6 Pb at 3.20 Å and 8 Y (2 at 3.26 and 6 at 3.86 Å). Y2 has 5 Pb (2 at 3.08, 1 at 3.30 and 2 at 3.55 Å) and 10 Y (2 at 3.67, 4 at 3.86 and 4 at 3.89 Å). Pb has 9 Y at 3.08 to 3.55 Å and 2 Pb at 3.76 Å.", "Formation energy: −0.638 eV per atom, from hcp Y (space group P6_3/mmc) and fcc Pb (space group Fm-3m).", "Magnetism: no moments. No lower state came from starting with parallel or opposed spins.", "Band gap (revPBE+D3): none, so it is a metal. The density of states at the Fermi level, averaged over about 0.1 eV, is 0.57 per eV per atom."]}, "run_times": {"this_calculation": ["revPBE+D3 single point, 9 runs (16 atoms): from 14 s (96 k-points, light settings) to 32 s (288 k-points) on 4 vCPUs (AMD EPYC), summing to 3.1 min.", "revPBE+D3 single point, 2 runs (32 atoms, 48 k-points, spin-polarised, light settings): 19 to 20 s each on 16 vCPUs (AMD EPYC).", "revPBE+D3 relaxation (16 atoms, 96 k-points, 6 steps): 8 s on 16 vCPUs (AMD EPYC).", "revPBE+D3 single point with band energies (16 atoms, 150 k-points, bands at 68 k-points): 10 s on 16 vCPUs (AMD EPYC).", "s-dftd3, D3 dispersion energies at several volumes (16 atoms): 2 s on 4 vCPUs (AMD EPYC).", "Together these used 28 vCPU-minutes."]}}